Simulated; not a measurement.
{"material": "amorphous Al₅₅Zn₃₅Si₁₀ oxide", "family": "silicate glasses and oxynitrides", "design": {"base": "Al", "second": "Si", "second_percent": 10, "third": "Zn", "third_percent": 35, "fourth": null, "fourth_percent": 0, "nitrogen": 0}, "nominal_atomic_percent": {"Al": 23.16, "O": 57.89, "Si": 4.21, "Zn": 14.74}, "method": "One cell of this glass, which learned potentials quenched from the melt and DFT then relaxed. One cell's values scatter about the glass's. Springs kept the hot anions from pairing. So fast a quench leaves more disorder than a real glass has, and the composition may really crystallise or unmix. VASP then calculated the cells in r²SCAN+rVV10 at one k-point, without spin. A cell counts as relaxed if no force is over 0.15 eV/Å. A learned potential proposes how the ions follow a strain or a field, and directions in which it slides are pinned. That can leave one cell's modulus a fifth too high. The moduli are Voigt's averages, an upper bound. Neighbours are counted within 1.32 times the cation's usual distance to its three nearest anions, and their means are over the cations. The mean bond length averages each kind of bond's median. The formation energy is from the elements' crystals and molecules, whose runs had their own cutoff and k-meshes, with no correction. The electrons' responses are plain r²SCAN's. The spectrum is of independent electrons on a finer mesh, with the empty bands raised by HSE06's shift. Tauc's line is fitted where α is 30,000 to 200,000 per cm, and no gap is given where it ends well below the cells' lowest transitions. The index is at 633 nm, from ε∞ in a finite field, with that spectrum's dispersion.", "check_against_measurements": {"summary": "Against measurements on dense films and bulk glasses of oxides and oxynitrides, this method's mean error, and its root-mean-square error in a change, were: density 1% low and 5% (45 cases); Young's modulus 18% low and 21% (29 cases); index 1% high and 3% (34 cases); dielectric constant κ 3% low and 37% (76 cases); Tauc gap 13% low and 23% (31 cases, and 1 with no value). Over amorphous materials of all sorts, they were 1% high and 2% for 50 bond lengths, and 1% high and 13% for 53 coordination numbers. No formation energy or thermal conductivity was compared.", "properties": {"density": {"bar": "met", "least_change_taken_as_resolved": "12%"}, "Young's modulus": {"bar": "missed, with an error in a change of 21% (23% among films), against a bar of 11% and 64% for predicting no change", "least_change_taken_as_resolved": "26%"}, "refractive index": {"bar": "missed, with an error in a change of 4.1% among films, against a bar of 3.5% and 19% for predicting no change", "least_change_taken_as_resolved": "7%"}, "dielectric constant κ": {"bar": "missed, with an error in a change of 37% (45% among films), against a bar of 15% and 90% for predicting no change", "least_change_taken_as_resolved": "45%"}, "Tauc gap": {"bar": "missed, with an error in a change of 23%, against a bar of 9% and 39% for predicting no change", "least_change_taken_as_resolved": "26%"}, "mean bond length": {"bar": "missed, with an error in a change of 2.7% among films, against a bar of 2% and 22% for predicting no change", "least_change_taken_as_resolved": "4%"}, "mean coordination number": {"bar": "missed, with an error in a change of 13% (15% among films), against a bar of 10% and 69% for predicting no change", "least_change_taken_as_resolved": "17%"}}}, "atoms_in_the_cell": {"Al": 22, "O": 58, "Si": 5, "Zn": 15}, "density_g_per_cm3": 3.733, "youngs_modulus_gpa": 119.925, "mean_coordination": 4.333, "mean_bond_length_angstrom": 1.852, "formation_energy_ev_per_atom": -2.685, "static_dielectric_constant": 8.374, "refractive_index": 1.72, "tauc_gap_ev": 3.919, "bulk_modulus_gpa": 94.176, "shear_modulus_gpa": 46.563, "electronic_dielectric_constant": 2.902, "hse06_gap_between_levels_at_gamma_ev": 4.184, "failures": [], "structure_from_the_learned_potential": {"cubic_cell_side_angstrom": 10.558, "positions_angstrom": {"Al": [[0.111, 9.641, 9.118], [5.388, 7.84, 0.52], [8.064, 8.822, 1.957], [4.317, 7.871, 5.221], [3.564, 8.972, 2.311], [7.403, 8.398, 4.908], [0.227, 0.794, 6.313], [9.302, 0.965, 0.858], [1.137, 3.706, 7.372], [2.129, 4.22, 2.148], [8.976, 6.874, 8.914], [5.602, 2.149, 5.349], [6.113, 5.611, 9.075], [9.176, 8.644, 6.929], [10.523, 1.362, 3.399], [0.46, 4.917, 10.328], [9.941, 4.51, 3.046], [7.582, 9.703, 9.697], [9.819, 6.156, 5.794], [4.147, 4.176, 7.459], [1.832, 8.566, 6.67], [2.953, 0.133, 4.693]], "O": [[4.821, 7.589, 2.324], [5.158, 2.869, 6.873], [1.83, 5.947, 10.053], [8.218, 4.64, 2.511], [6.856, 4.35, 10.097], [7.502, 9.222, 6.542], [8.888, 1.446, 2.53], [5.731, 5.213, 2.997], [8.187, 10.108, 0.744], [0.592, 8.839, 0.124], [8.947, 8.683, 9.069], [0.334, 0.348, 1.763], [4.08, 1.499, 4.811], [5.066, 6.354, 10.224], [1.141, 7.368, 5.599], [10.219, 3.068, 3.985], [8.276, 5.2, 5.665], [7.563, 0.387, 8.407], [0.798, 3.579, 9.147], [7.385, 9.378, 3.484], [7.373, 6.567, 8.427], [0.125, 4.727, 6.435], [9.061, 7.873, 5.235], [3.576, 8.211, 6.762], [7.222, 7.503, 1.123], [0.446, 4.531, 1.565], [9.786, 8.526, 2.353], [3.793, 3.67, 9.112], [1.848, 10.205, 5.968], [9.499, 5.808, 10.182], [9.834, 7.056, 7.423], [5.854, 1.743, 10.1], [6.622, 3.127, 4.305], [10.255, 9.949, 7.329], [6.026, 7.428, 5.251], [10.406, 5.887, 4.007], [9.47, 2.013, 6.911], [1.445, 2.115, 6.643], [3.331, 0.748, 9.304], [5.276, 5.461, 7.546], [9.966, 0.392, 4.769], [4.133, 0.065, 1.949], [1.674, 8.851, 8.439], [3.787, 9.218, 4.167], [3.662, 8.588, 0.461], [2.544, 2.892, 1.092], [3.699, 6.434, 4.337], [5.95, 9.209, 10.044], [10.197, 0.648, 9.807], [8.411, 2.33, 10.54], [6.899, 0.963, 5.686], [1.801, 1.162, 3.712], [3.36, 5.451, 1.828], [6.376, 2.984, 1.718], [1.758, 8.739, 2.54], [2.649, 4.453, 6.673], [5.199, 0.01, 7.363], [2.268, 4.102, 3.847]], "Si": [[6.761, 3.957, 2.949], [6.851, 2.826, 0.172], [4.399, 6.109, 2.899], [0.515, 9.287, 1.655], [6.76, 0.044, 7.035]], "Zn": [[7.943, 5.718, 0.851], [9.208, 3.474, 5.728], [4.674, 0.104, 0.108], [2.33, 2.374, 9.758], [8.086, 0.637, 4.09], [3.556, 5.145, 10.354], [2.439, 2.703, 5.08], [6.73, 5.913, 6.388], [1.941, 5.571, 5.121], [9.106, 1.834, 8.71], [4.837, 1.779, 8.462], [2.213, 7.791, 10.075], [3.602, 9.734, 8.137], [0.242, 7.815, 3.909], [2.945, 1.444, 2.162]]}}, "structure_relaxed_by_dft": {"cubic_cell_side_angstrom": 10.554, "positions_angstrom": {"Al": [[0.126, 9.638, 9.115], [5.382, 7.84, 0.514], [8.066, 8.823, 1.946], [4.319, 7.873, 5.228], [3.566, 8.981, 2.308], [7.408, 8.396, 4.899], [0.219, 0.778, 6.303], [9.308, 0.97, 0.848], [1.125, 3.701, 7.382], [2.133, 4.238, 2.159], [8.973, 6.875, 8.919], [5.591, 2.147, 5.338], [6.103, 5.616, 9.063], [9.171, 8.629, 6.934], [10.522, 1.364, 3.39], [0.452, 4.909, 10.33], [9.939, 4.508, 3.047], [7.579, 9.696, 9.687], [9.805, 6.14, 5.794], [4.137, 4.176, 7.456], [1.832, 8.567, 6.676], [2.942, 0.129, 4.694]], "O": [[4.829, 7.606, 2.322], [5.143, 2.872, 6.857], [1.829, 5.928, 10.047], [8.217, 4.641, 2.512], [6.853, 4.347, 10.067], [7.508, 9.223, 6.529], [8.887, 1.46, 2.517], [5.73, 5.224, 2.963], [8.201, 10.104, 0.73], [0.588, 8.826, 0.123], [8.946, 8.683, 9.059], [0.332, 0.352, 1.759], [4.069, 1.496, 4.792], [5.066, 6.34, 10.234], [1.148, 7.361, 5.605], [10.225, 3.066, 3.981], [8.256, 5.186, 5.659], [7.57, 0.384, 8.403], [0.78, 3.566, 9.152], [7.386, 9.376, 3.473], [7.365, 6.578, 8.429], [0.109, 4.711, 6.439], [9.055, 7.856, 5.241], [3.578, 8.212, 6.769], [7.22, 7.506, 1.11], [0.448, 4.524, 1.569], [9.783, 8.529, 2.357], [3.785, 3.656, 9.102], [1.835, 10.196, 5.96], [9.494, 5.806, 10.185], [9.823, 7.037, 7.421], [5.852, 1.743, 10.081], [6.594, 3.133, 4.294], [10.264, 9.928, 7.322], [6.026, 7.434, 5.25], [10.396, 5.885, 4.01], [9.433, 1.98, 6.882], [1.423, 2.1, 6.666], [3.33, 0.735, 9.312], [5.255, 5.471, 7.54], [9.962, 0.379, 4.751], [4.158, 0.073, 1.964], [1.684, 8.85, 8.445], [3.782, 9.213, 4.17], [3.658, 8.59, 0.464], [2.578, 2.916, 1.102], [3.711, 6.433, 4.347], [5.945, 9.207, 10.037], [10.221, 0.655, 9.802], [8.415, 2.332, 10.526], [6.887, 0.964, 5.672], [1.794, 1.156, 3.715], [3.34, 5.486, 1.836], [6.377, 2.993, 1.701], [1.765, 8.736, 2.542], [2.634, 4.437, 6.673], [5.201, 0.004, 7.36], [2.3, 4.101, 3.854]], "Si": [[6.754, 3.963, 2.94], [6.852, 2.827, 0.155], [4.4, 6.127, 2.899], [0.52, 9.287, 1.655], [6.767, 0.048, 7.029]], "Zn": [[7.929, 5.711, 0.846], [9.185, 3.46, 5.723], [4.693, 0.128, 0.121], [2.318, 2.352, 9.776], [8.075, 0.649, 4.077], [3.559, 5.121, 10.366], [2.419, 2.704, 5.097], [6.719, 5.919, 6.389], [1.941, 5.569, 5.128], [9.127, 1.845, 8.697], [4.816, 1.774, 8.449], [2.212, 7.774, 10.081], [3.628, 9.701, 8.16], [0.24, 7.82, 3.921], [3.007, 1.489, 2.214]]}}, "run_times": ["melt and quench on the learned potential PET-MAD-S 1.6 (with VASP's single points, to correct its pressure), 6 runs (98 to 102 atoms): 5,230 to 8,225 s each on 4 vCPUs (AMD EPYC, Intel Xeon).", "r²SCAN+rVV10 relaxation in VASP, 6 runs (98 to 102 atoms): 459 to 2,076 s each on 16 vCPUs (AMD EPYC, Intel Xeon).", "r²SCAN response to a field in VASP, 4 runs (100 to 102 atoms): 562 to 2,416 s each on 16 vCPUs (AMD EPYC, Intel Xeon).", "r²SCAN+rVV10 force constants in VASP, 4 runs (100 to 102 atoms): 979 to 1,251 s each on 16 vCPUs (AMD EPYC, Intel Xeon).", "r²SCAN+rVV10 elastic constants in VASP, 6 runs (98 to 102 atoms): 1,586 to 2,411 s each on 16 vCPUs (AMD EPYC, Intel Xeon).", "HSE06 levels in VASP, 4 runs (100 to 102 atoms): 174 to 233 s each on 16 vCPUs (AMD EPYC).", "r²SCAN optical spectrum in VASP, 4 runs (100 to 102 atoms): 455 to 1,241 s each on 16 vCPUs (AMD EPYC, Intel Xeon)."]}